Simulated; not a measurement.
{"title": "On ZnF₂(110), one Zn atom takes 2 CH₃CN", "sort": "ligand addition", "process": "A model of a step in thermal atomic layer etching. Materials and reagents are varied systematically, so this pair needn't be a known or workable etch.", "surface": "ZnF₂(110). The reacting atom is one of the top Zn atoms, chosen for its low coordination. It starts with 5 F as neighbours, of which no F is terminal.", "notation": "Each energy is that of its equation's right side less the left, so it's negative where energy is released. What isn't in square brackets is a gas.", "series": [{"series": "On fluorides and fluorinated surfaces, a metal atom takes 2 CH₃CN", "what_changes": "the surface", "here": "ZnF₂(110)"}, {"series": "On ZnF₂(110), one Zn atom takes 2 of a neutral base", "what_changes": "the ligand", "here": "CH₃CN"}, {"series": "On ZnF₂(110), one Zn atom takes one CH₃CN after another", "what_changes": "their number", "here": 2}], "method": {"slab": "The slab was cut from the crystal, at r²SCAN+rVV10's lattice, as a stoichiometric and nonpolar one whose ending the learned potential PET-MAD chose. Both its sides were relaxed in r²SCAN+rVV10 before its lowest atoms were held. For this record DFT relaxed all but the 40 held atoms of the slab's 144 (Zn₄₈F₉₆), in a periodic cell of 13.24 by 14.13 Å at 62° (1.65 nm²) that is 30 Å high.", "dft": "Plane-wave PAW DFT in our DFT code, with a cutoff of 570 eV (around which the plane waves fade out), the Γ point alone, Gaussian smearing of 0.02 eV and a dipole correction. Each gas is one molecule in a box, at the same cutoff. Structures were converged on r²SCAN+rVV10's own forces, to 0.03 eV/Å unless a doubt says otherwise, by our optimiser, in which a learned potential only chooses the next point. Each energy is then a single point with a search for lower electronic states, magnetic ones included. The values in HSE06-D3(BJ), rev-vdW-DF2, RPBE and ωB97M-V are such single points on r²SCAN+rVV10's structures, and not those methods' own minima or saddles. RPBE has no dispersion term, so can put a state that dispersion binds, as it does a large adsorbed molecule, far too high.", "search": "Each changed surface was searched with the potential PET-MAD-S 1.6, learned from r²SCAN without spin, with D3(BJ) added, in 144 to 624 relaxations from random starts, short hot dynamics, ligands placed anew and hops of anions. Only forms in which every ligand is whole and bonded to the reacting atom, and no other metal atom has moved by over 1.6 Å, were counted. Those counts include a deeper search, from new starts and with more moves of anions, for the surface without its Zn atom and 2 F. The vacancy was also searched without the limit on moves. Molecules' shapes and spins were searched with the learned potential OrbMol-v2. DFT relaxed the lowest one or few of each, and its own lowest is given. A lower form may exist.", "crystal": "The bulk crystal is ZnF₂ in the space group P4_2/mnm, relaxed in r²SCAN+rVV10, with a 5×5×7 mesh of k-points."}, "known_errors": ["This sort of step hasn't been checked against measurements on surfaces.", "A search with twice the effort and another seed led DFT to a form of one of the changed surfaces over 0.1 eV lower in 11 of 46 repeated cases (by up to 1.33 eV). Those repeats were made without any deeper search. On halides, slabs with 1.5 to 2.1 times the atoms changed 12 cases' energies by 0.076 eV on average (2.1% of their mean size), and by at most 0.22. VASP, on the same structures and where it found the same total moments, changed 26 cases' energies by 0.035 eV on average (1.3% of their mean size), and by at most 0.18. A finer k-mesh changed 24 cases' energies by 0.007 eV on average (0.2% of their mean size), and by at most 0.08.", "With two or more ligands on the atom, one search alone can miss a far lower form. ", "Molecules and crystals passed our check of the changes between like cases, against measured or tabulated enthalpies, which include the vibrations that these energies lack. r²SCAN+rVV10's mean errors, with their shares of the enthalpies' mean size, were 0.17 eV (5%) for 19 sublimations of halides, 0.10 eV (9%) for 13 gaseous dimers and adducts, 0.31 eV (33%) for 9 gas reactions that each exchange two to four F for Cl (half of it from InF₃ alone) and 0.33 eV (35%) for 4 reactions that form gaseous acetylacetonates. In the first two groups its values mostly lie above the enthalpies. On r²SCAN+rVV10's structures the four shares were 4, 8, 50 and 52% in HSE06-D3(BJ); 11, 10, 39 and 46% in rev-vdW-DF2; 43, 42, 41 and 53% in RPBE; 4, 5, 35 and 24% in ωB97M-V.", "Energies are electronic ones, extrapolated to no smearing, with no zero-point, thermal or entropy terms and no spin–orbit coupling. They hold for this slab and coverage, and the slab's size wasn't varied for this case.", "These are differences between minima. No barrier was calculated, nor any decomposition of the ligands, and each gas is the one written molecule, though some would condense or form larger ones."], "values": [{"quantity": "energy for the atom to leave as its plain halide", "definition": "[the starting surface] → [the surface without its Zn atom and 2 F] + ZnF₂", "eV": {"r²SCAN+rVV10": 4.03, "HSE06-D3(BJ)": 3.59, "rev-vdW-DF2": 3.09, "RPBE": 1.83, "ωB97M-V": 3.85}, "agreement": "The 4 methods with dispersion agree on the sign, and span 0.94 eV, or 23% of r²SCAN+rVV10's value. RPBE, without dispersion, has the same sign as r²SCAN+rVV10."}, {"quantity": "energy of the whole removal from this site", "definition": "[the starting surface] + 2 CH₃CN → [the surface without its Zn atom and 2 F] + ZnF₂(CH₃CN)₂", "eV": {"r²SCAN+rVV10": 2.76, "HSE06-D3(BJ)": 2.51, "rev-vdW-DF2": 2.15, "RPBE": 1.33, "ωB97M-V": 2.74}, "agreement": "The 4 methods with dispersion agree on the sign, and span 0.61 eV, or 22% of r²SCAN+rVV10's value. RPBE, without dispersion, has the same sign as r²SCAN+rVV10."}, {"quantity": "energy of the vacancy's healing", "definition": "[the surface without its Zn atom and 2 F] → [the surface without its Zn atom and 2 F, with its other metal atoms free to change sites]", "eV": {"HSE06-D3(BJ)": -0.65, "rev-vdW-DF2": -0.64, "RPBE": -0.57, "ωB97M-V": -0.68}}, {"quantity": "energy of the whole removal from the bulk crystal", "definition": "[one Zn atom's share of the bulk crystal] + 2 CH₃CN → ZnF₂(CH₃CN)₂", "eV": {"r²SCAN+rVV10": 1.58, "HSE06-D3(BJ)": 1.5, "rev-vdW-DF2": 1.22, "RPBE": 0.78, "ωB97M-V": 1.61}, "agreement": "The 4 methods with dispersion agree on the sign, and span 0.39 eV, or 25% of r²SCAN+rVV10's value. RPBE, without dispersion, has the same sign as r²SCAN+rVV10."}], "notes": ["In 144 relaxations, from the site as it was prepared, the potential found no minimum for the Zn atom with 2 CH₃CN on it, or for a state on the way to it. Most often a ligand was no longer bonded to the reacting atom. So the values that need it aren't given.", "The energies of leaving and removal are to the vacancy at the atom's own site. Adding the energy of healing gives them once its neighbours have moved."], "states": {"about": "All of these are r²SCAN+rVV10's, unless a key names another method. An atom's number is its place in the cell, and a bonded neighbour is any atom within about 1.3 times the sum of the covalent radii. A slab's gap and edges are those of the whole thin slab at its k-points, surface states and underside included, so they aren't the material's own. Where a molecule has no bound empty level, its LUMO is a state of its box. The dipole is the whole cell's, and is positive where its positive end is on top. Numbers differ from state to state. Positions are those of the reacting atom, its ligands and their bonded neighbours, or of the atoms around a vacancy, with the vacuum along +z.", "each": [{"state": "the starting surface", "formula": "Zn₄₈F₉₆", "bonded_neighbours_Å": {"Zn43": "F87 1.96, F100 2.00, F120 2.00, F97 2.00, F123 2.00"}, "bonds_that_tie_it_to_the_surface_Å": {"Zn43": [1.96, 2.0, 2.0, 2.0, 2.0]}, "bader_charges_e": {"Zn43": 1.52}, "gap_eV": {"r²SCAN+rVV10": 3.79, "HSE06-D3(BJ)": 5.55}, "band_edges_from_the_vacuum_eV": {"r²SCAN+rVV10": {"highest_filled": -8.34, "lowest_empty": -4.55}, "HSE06-D3(BJ)": {"highest_filled": -9.63, "lowest_empty": -4.08}}, "dipole_e_Å": -0.05, "positions_Å": "Zn43 9.98 6.24 13.81; F87 9.83 6.24 11.85; F97 11.22 4.68 13.87; F100 11.22 7.80 13.88; F120 8.77 4.68 14.12; F123 8.77 7.80 14.12"}, {"state": "the surface with 1 CH₃CN on its Zn atom", "formula": "Zn₄₈C₂H₃NF₉₆", "other_starts_relaxed_by_dft_lie_higher_by_eV": [0.03, 0.15], "bonded_neighbours_Å": {"Zn43": "N145 2.02, F120 2.04, F87 2.04, F123 2.05, F97 2.07, F100 2.10"}, "bonds_that_tie_it_to_the_surface_Å": {"Zn43": [2.04, 2.04, 2.05, 2.07, 2.1]}, "ligands'_bonds_to_metal_atoms_Å": ["CH₃CN: N145–Zn43 2.02"], "rise_from_its_starting_place_Å": 0.17, "bader_charges_e": {"Zn43": 1.52, "N145": -1.37, "sum over the ligands": 0.1}, "gap_eV": {"r²SCAN+rVV10": 3.82, "HSE06-D3(BJ)": 5.58}, "dipole_e_Å": 0.79}, {"state": "CH₃CN", "formula": "C₂H₃N", "bader_charges_e": {"N1": -1.26}}, {"state": "the surface without its Zn atom and 2 F", "formula": "Zn₄₇F₉₄", "other_starts_relaxed_by_dft_lie_higher_by_eV": [0.1, 0.11], "bonded_neighbours_Å": {"F86": "Zn15 1.92, Zn17 1.93", "F96": "Zn42 1.90, Zn22 1.92", "F99": "Zn24 1.90, Zn43 1.91", "F119": "Zn42 1.91, Zn36 1.92", "Zn43": "F128 1.88, F99 1.91, F90 1.99, F124 2.08, F102 2.10", "Zn36": "F131 1.91, F119 1.92, F121 1.96, F118 2.06, F120 2.14", "Zn38": "F128 1.93, F132 1.93, F131 1.95, F123 2.15, F122 2.17, F121 2.22", "Zn22": "F127 1.92, F96 1.92, F97 1.97, F94 2.00, F95 2.18"}, "gap_eV": {"r²SCAN+rVV10": 3.79, "HSE06-D3(BJ)": 5.56}, "dipole_e_Å": 0.13, "positions_Å": "Zn22 13.20 4.50 13.74; Zn36 6.74 4.86 13.82; Zn38 6.72 7.88 14.09; Zn43 10.00 9.27 13.84; F86 9.79 6.23 11.87; F96 11.29 4.52 13.95; F99 11.41 7.98 13.91; F119 8.34 4.06 14.52"}, {"state": "ZnF₂(CH₃CN)₂", "formula": "ZnC₄H₆N₂F₂", "bonded_neighbours_Å": {"Zn1": "F3 1.80, F2 1.80, N4 2.18, N10 2.18"}, "bader_charges_e": {"Zn1": 1.4, "F2": -0.76, "F3": -0.76, "N4": -1.34, "N10": -1.34}, "homo_lumo_gap_eV": {"r²SCAN+rVV10": 5.44, "HSE06-D3(BJ)": 6.95}, "positions_Å": "Zn1 10.97 10.21 8.52; F2 9.46 11.14 8.84; F3 12.72 10.11 8.90; N4 10.62 8.09 8.85; C5 11.60 7.54 9.12; C6 12.86 6.94 9.45; H7 13.60 7.75 9.44; H8 12.83 6.48 10.44; H9 13.13 6.19 8.72; N10 10.67 10.18 6.36; C11 9.68 10.70 6.07; C12 8.42 11.35 5.80; H13 8.02 11.65 6.77; H14 8.58 12.24 5.18; H15 7.73 10.67 5.30"}, {"state": "ZnF₂", "formula": "ZnF₂", "bonded_neighbours_Å": {"Zn1": "F3 1.71, F2 1.71"}, "bader_charges_e": {"Zn1": 1.36, "F3": -0.68}}, {"state": "the surface without its Zn atom and 2 F, with its other metal atoms free to change sites", "formula": "Zn₄₇F₉₄", "other_starts_relaxed_by_dft_lie_higher_by_eV": [0.11], "bonded_neighbours_Å": {"Zn38": "F122 1.93, F86 1.97, F96 2.01, F120 2.03, F131 2.03", "F86": "Zn38 1.97, Zn15 2.03, Zn17 2.03", "F96": "Zn42 1.98, Zn38 2.01, Zn22 2.12", "F120": "Zn24 2.03, Zn43 2.03, Zn38 2.03", "Zn43": "F122 1.93, F90 1.97, F101 2.01, F120 2.03, F123 2.03", "Zn42": "F82 1.96, F96 1.98, F115 2.00, F93 2.01, F131 2.02", "Zn24": "F128 1.94, F127 1.94, F120 2.03, F98 2.03, F99 2.14, F97 2.14", "Zn36": "F119 1.88, F130 1.91, F117 2.01, F118 2.07, F131 2.07"}, "gap_eV": {"r²SCAN+rVV10": 3.79, "HSE06-D3(BJ)": 5.55}, "dipole_e_Å": 0.3}]}, "run_times": ["r²SCAN+rVV10 relaxation in our DFT code, with the learned potential PET-MAD choosing the steps, 9 runs (141 to 150 atoms): 34 to 255 s each on 16 vCPUs (AMD EPYC, Intel Xeon).", "r²SCAN+rVV10 single point in our DFT code, with a search for lower electronic states, 9 runs (141 to 150 atoms): 64 to 175 s each on 16 vCPUs (AMD EPYC, Intel Xeon).", "search for low forms with the learned potential PET-MAD and D3(BJ), 5 runs (141 to 150 atoms): 841 to 4,785 s each on 16 vCPUs (AMD EPYC, Intel Xeon).", "search for low forms with the learned potential PET-MAD and D3(BJ), 2 runs (141 to 144 atoms): 1,988 to 2,667 s each on 32 vCPUs (AMD EPYC, Intel Xeon).", "rev-vdW-DF2 single point in our DFT code, with a search for lower electronic states, 4 runs (141 to 150 atoms): 45 to 114 s each on 16 vCPUs (AMD EPYC, Intel Xeon 6975P-C).", "RPBE single point in our DFT code, with a search for lower electronic states, 4 runs (141 to 150 atoms): 33 to 79 s each on 16 vCPUs (AMD EPYC).", "HSE06-D3(BJ) single point in our DFT code, with a search for lower electronic states, 2 runs (141 to 144 atoms): 16 to 18 s each on one H200.", "ωB97M-V single point in our DFT code, with a search for lower electronic states, 2 runs (141 to 144 atoms): 42 to 44 s each on one H200.", "HSE06-D3(BJ) single point in our DFT code, with a search for lower electronic states (150 atoms): 682 s on 16 vCPUs (Intel Xeon 6975P-C).", "ωB97M-V single point in our DFT code, with a search for lower electronic states (150 atoms): 1,607 s on 16 vCPUs (AMD EPYC).", "search for a molecule's low forms with the learned potential OrbMol-v2, 3 runs (3 to 15 atoms): 10 to 49 s each on 8 vCPUs (AMD EPYC).", "r²SCAN+rVV10 relaxation of a molecule in our DFT code, with the learned potential OrbMol-v2 choosing the steps, 3 runs (3 to 15 atoms): 16 to 89 s each on 16 vCPUs (AMD EPYC).", "r²SCAN+rVV10 single point of a molecule in our DFT code, with a search for lower electronic states, 2 runs (3 to 6 atoms): 30 to 62 s each on 8 vCPUs (AMD EPYC, Intel Xeon).", "rev-vdW-DF2 single point of a molecule in our DFT code, with a search for lower electronic states, 2 runs (3 to 6 atoms): 16 to 24 s each on 8 vCPUs (AMD EPYC).", "RPBE single point of a molecule in our DFT code, with a search for lower electronic states, 2 runs (3 to 6 atoms): 10 to 12 s each on 8 vCPUs (AMD EPYC).", "HSE06-D3(BJ) single point of a molecule in our DFT code, with a search for lower electronic states, 2 runs (3 to 6 atoms): 22 to 26 s each on 8 vCPUs (AMD EPYC).", "a run of our DFT code that needed more memory (6 atoms): 226 s on 8 vCPUs (Intel Xeon).", "ωB97M-V single point of a molecule in our DFT code, with a search for lower electronic states, 2 runs (6 to 15 atoms): 77 to 218 s each on 16 vCPUs (AMD EPYC).", "ωB97M-V single point in our DFT code, with a search for lower electronic states (141 atoms): 42 s on one H100.", "r²SCAN+rVV10 single point of a molecule in our DFT code, with a search for lower electronic states (15 atoms): 122 s on 16 vCPUs (Intel Xeon).", "rev-vdW-DF2 single point of a molecule in our DFT code, with a search for lower electronic states (15 atoms): 33 s on 16 vCPUs (AMD EPYC).", "RPBE single point of a molecule in our DFT code, with a search for lower electronic states (15 atoms): 35 s on 16 vCPUs (Intel Xeon).", "HSE06-D3(BJ) single point of a molecule in our DFT code, with a search for lower electronic states (15 atoms): 71 s on 16 vCPUs (Intel Xeon).", "ωB97M-V single point of a molecule in our DFT code, with a search for lower electronic states (3 atoms): 60 s on 8 vCPUs (AMD EPYC).", "HSE06-D3(BJ) single point in our DFT code, with a search for lower electronic states (141 atoms): 18 s on one H100.", "r²SCAN+rVV10 single point of the bulk crystal in our DFT code, with a search for lower electronic states (6 atoms): 3 s on 16 vCPUs (AMD EPYC).", "rev-vdW-DF2 single point of the bulk crystal in our DFT code, with a search for lower electronic states (6 atoms): 4 s on 16 vCPUs (AMD EPYC).", "RPBE single point of the bulk crystal in our DFT code, with a search for lower electronic states (6 atoms): 3 s on 16 vCPUs (AMD EPYC).", "HSE06-D3(BJ) single point of the bulk crystal in our DFT code, with a search for lower electronic states (6 atoms): 47 s on 16 vCPUs (AMD EPYC).", "ωB97M-V single point of the bulk crystal in our DFT code, with a search for lower electronic states (6 atoms): 15 s on one H200."]}